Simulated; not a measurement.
{"formula": "CuPdO3", "space_group": "P-1", "property": "magnetic ground state among collinear orders", "method": {"name": "r²SCAN", "program": "dft", "known_error": "On insulators without a U in our tests, it told rightly whether a magnet has a net moment or is an antiferromagnet in 124 of 135, missed measured ordered moments by 0.4 μB on average, and gave an order to 9 of 22 that really have none. Its competing phases and elements may have used any of our builds. Put on one zero, their energies agreed within 0.13 meV per atom in nine of ten, but about one magnetic run in fifty ended in another state."}, "notes": ["The moments are spins alone, and a site's is that within a sphere whose radius is about 0.4 of its atom's shortest bond.", "A label such as O2 counts that element's sites, in the structure's order.", "r²SCAN binds monovalent Cu in oxides too weakly against divalent Cu and the metal, by about 0.1 eV for each Cu atom in our test against measurement. So it makes Cu₂O unstable against CuO and Cu, though the real one is stable."], "caution": "Some of these results are doubtful; see the notes after them.", "values": {"magnetic_order": "antiferromagnetic", "kind_of_order_is_decided_in_this_method": false, "net_moment_μB_per_formula_unit": 0.0, "site_moments_μB": {"Cu": [0.57, -0.57], "O2": [0.09, -0.09], "O3": [0.07, -0.07]}, "list_of_orders": [{"order": "parallel spins", "energy_meV_per_magnetic_atom": 0}, {"order": "spins opposed in 1/3 of the Cu–Cu pairs at 3.03 Å, all at 3.92 Å and all at 5.94 Å", "energy_meV_per_magnetic_atom": 31}, {"order": "spins opposed in none of the Cu–Cu pairs at 3.03 Å, all at 3.92 Å and none at 5.94 Å", "energy_meV_per_magnetic_atom": 35}, {"order": "spins opposed in 1/3 of the Cu–Cu pairs at 3.03 Å, none at 3.92 Å and 2/3 at 5.94 Å", "energy_meV_per_magnetic_atom": 35}, {"order": "spins opposed in all of the Cu–Cu pairs at 3.03 Å, none at 3.92 Å and all at 5.94 Å", "energy_meV_per_magnetic_atom": 62}, {"order": "the ground state's order (spins opposed in all of the Cu–Cu pairs at 3.03 Å, all at 3.92 Å and all at 5.94 Å)", "energy_meV_per_magnetic_atom": 73}]}, "structure": {"cell": {"a": 4.956, "b": 5.094, "c": 5.248, "alpha": 64.69, "beta": 89.13, "gamma": 63.74}, "sites": [["Cu", "2i", 0.1411, 0.2271, 0.4339], ["Pd", "2i", 0.3383, 0.8149, 0.0244], ["O", "2i", 0.0515, 0.0027, 0.2561], ["O", "2i", 0.2693, 0.2774, 0.762], ["O", "2i", 0.4286, 0.342, 0.2398]], "relaxed_in": "r²SCAN", "starting_structure": "a calculated one from the Open Quantum Materials Database"}, "ground_state": {"method": "r²SCAN", "program": "dft", "energy_above_hull_meV_per_atom": 28}, "notes_on_the_results": {"notes": ["By their coarse meshes of k-points, the list's energies can be several meV off.", "The crystal's relaxation began in space group R-3 with 10 atoms in the primitive cell, and didn't keep that symmetry.", "Another structure of this formula, one from Alexandria in space group Cmmm, lies 28 meV per atom below the crystal.", "The magnetic order is undecided, since the states that were compared may fill their orbitals differently. The values are for the one that ends lowest. Spins are opposed in all of the Cu–Cu pairs at 2.89 Å and in all at 3.04 Å. The spins form alternating (010) layers, 1.8 to 2.2 Å apart.", "This is the lowest state found from 18 collinear starts. The list's distances and energies, per Cu, are from rougher runs with fewer k-points, on the structure to which parallel spins first relaxed. With the two compared states relaxed and with the full k-points, this state lies 35 meV per Cu below parallel spins. The list leaves out further states, from +42 up.", "This order ends lower than in the list, after a relaxation that strains the crystal by up to 9.4% and shifts atoms by up to 0.13 Å.", "The starting structure's symmetry leaves electrons in a partly filled degenerate level, which this order's lower symmetry splits. Parallel spins weren't found with it split alike, so the difference between the two isn't a coupling of spins alone.", "Without a U, the gap in r²SCAN of a compound with moments on an open d shell can be several times too narrow."]}}